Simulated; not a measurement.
{"formula": "La2SbN", "space_group": "P4/nmm", "property": "surface energy and work function", "of": {"face": "(1 0 1)", "termination": "Sb, with La at 0.86 Å beneath it as cut"}, "method": {"name": "r²SCAN+rVV10 on a slab", "program": "dft", "known_error": "In our r²SCAN tests, work functions were 0.2 eV too low on average and up to 0.7 (37 faces of 16 crystals), and five elements' mean surface energies within 21% of measurement; compounds' are untested."}, "notes": ["The surface stress is rough: in our test on one face of a metal, it went from 0.8 to 1.9 N/m with the mesh and the thickness.", "The cut breaks 19.8 La–Sb (3.39 to 3.69 Å), 7.9 La–La (3.38 to 3.92 Å) and 4.0 La–N (2.53 Å) bonds per nm², for the two new faces together.", "The slab is bare and stoichiometric. A learned potential (PET-OMat) chose its cut and starting positions, from which r²SCAN+rVV10 relaxed it. A reconstruction may have been missed, and no other thickness was tried.", "The values leave out spin–orbit coupling."], "caution": "Some of these results are doubtful; see the notes after them.", "values": {"surface_energy_J_per_m2": 1.12, "work_function_eV": null, "tensile_surface_stress_averaged_over_directions_N_per_m": 1.4, "outer_atoms_move_out_from_slab_middle_A": {"Sb": -0.36}}, "structure": {"origin_choice": 2, "cell": {"a": 4.775, "c": 9.41}, "sites": [["La", "2a", 0.75, 0.25, 0], ["La", "2c", 0.25, 0.25, 0.3309], ["Sb", "2c", 0.25, 0.25, 0.7009], ["N", "2c", 0.25, 0.25, 0.0902]], "relaxed_in": "r²SCAN+rVV10", "starting_structure": "a calculated one, made by putting other elements into a structure from the Materials Project or the Crystallography Open Database and relaxing it with the learned potential PET-OMat", "slab": {"atoms": 24, "thickness_A": 12.8, "surface_cell": {"a": 4.78, "b": 10.55, "gamma": 90.0}}}, "ground_state": {"method": "r²SCAN+rVV10", "program": "dft", "energy_above_hull_meV_per_atom": 0, "magnetic_order": "none"}, "notes_on_the_results": {"notes": ["The crystal has next to no gap, but the slab has one of 0.43 eV, and its Fermi level is taken at the middle of that. So its levels are unreliable, and aren't given as values.", "Another cut of this face gives 1.2 J/m².", "The remaining notes are on the crystal's structure and ground state.", "The ground state's bands, in r²SCAN+rVV10, touch or overlap only slightly, and that functional can close a real gap."]}, "run_times": {"this_property": ["The learned potential PET-OMat, first guess at the structure, which DFT may not use (8 atoms): 7 s on 4 vCPUs (AMD EPYC).", "The learned potential PET-OMat, screening and relaxations of candidate slabs, 3 runs (at most 112 atoms): from 33 s (1 face) to 2.3 min (13 faces) on 16 vCPUs (AMD EPYC), summing to 3.5 min.", "r²SCAN+rVV10 relaxation in a fixed cell, 4 runs (cell with vacuum): from 22 s (16 atoms, 64 k-points, 5 steps) to 1.8 min (24 atoms, 32 k-points, 6 steps) on 16 vCPUs (Intel Xeon), summing to 5.3 min.", "r²SCAN+rVV10 single point, 7 runs: from 15 s (8 atoms, 1,008 k-points) to 82 s (24 atoms, 72 k-points, cell with vacuum) on 16 vCPUs (Intel Xeon), summing to 5.4 min.", "r²SCAN+rVV10 single point with band energies, 3 runs (24 atoms, 72 k-points, bands at 18 k-points, cell with vacuum): 52 to 87 s each on 16 vCPUs, summing to 3.2 min.", "Together these used 4.7 vCPU-hours.", "These runs were for 4 cuts of its faces together."]}}